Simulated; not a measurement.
{"formula": "LaAg2Sn", "space_group": "Fm-3m", "property": "optical response and colour of a metal", "method": {"name": "r²SCAN", "program": "dft", "known_error": "In our tests on 21 metals, its reflectance near 633 nm missed the measured one by 4 percentage points in the median, but by 19 to 28 in copper, TiN and AuAl₂, and in an earlier test by 38 in VN."}, "notes": ["The spectrum is that of independent particles, without local fields or spin–orbit coupling. The free electrons' damping isn't calculated, but taken as 0.1 eV. The transitions between bands are smeared by 0.1 eV, and their lifetimes, which would smooth peaks and dips, are left out.", "A reflectance is a flat surface's at normal incidence, and the colour is that of its mirror reflection in daylight. They and ε are means over polarisations. The film is free-standing and has that mean ε, and the sunlight is AM1.5G. The sphere is far smaller than the wavelength, and a value for a range is a mean over photon energy.", "r²SCAN puts the filled d bands of Ag too high, so any transitions from them begin too low, in a true metal by some tenths of an eV. r²SCAN misplaces the f levels of La, so the transitions from or to them are unreliable.", "The lowest plasmon is taken as the first energy at which ε₁ rises through zero with an ε₂ under 2, or under 5 if that zero is sharp. The strongest peak of energy loss can lie far higher. Over 8 eV ε₁ often grazes zero, so the plasmon can be many eV wide, and another zero could have counted. Its energy hasn't been tested against measurement."], "structure": {"cell": {"a": 7.204}, "sites": [["La", "4a", 0, 0, 0], ["Ag", "8c", 0.25, 0.25, 0.25], ["Sn", "4b", 0.5, 0.5, 0.5]], "relaxed_in": "r²SCAN", "starting_structure": "a calculated one from the Materials Project"}, "values": {"unscreened_plasma_energy_of_free_electrons_eV": 5.29, "lowest_plasmon_eV": 12.12, "interband_onset_eV": null, "reflectance_percent": {"450 nm": 49, "550 nm": 53, "633 nm": 60, "650 nm": 61}, "permittivity_at_633_nm": {"ε1": -7.0, "ε2": 17}, "interband_ε2": {"0.5 eV": 17, "0.75 eV": 20, "1 eV": 23, "1.25 eV": 21, "1.5 eV": 24, "2 eV": 16, "3 eV": 9.2, "5 eV": 6.6}, "plasmonic_quality_−ε1/ε2_at_633_nm": 0.42, "colour_CIELAB": {"L*": 79, "a*": 3, "b*": 6, "C*": 7}, "sunlight_absorbed_by_an_opaque_piece_percent": 41, "daylight_through_a_10_nm_film_percent": 31, "absorption_of_a_small_sphere_in_water_um2_per_um3": {"400 to 700 nm": 21, "700 to 1350 nm": 5.8}, "mean_interband_ε2_from_800_to_2500_nm": 21}, "ground_state": {"method": "r²SCAN", "program": "dft", "energy_above_hull_meV_per_atom": 129, "magnetic_order": "none"}, "notes_on_the_results": {"notes": ["The mean ε₁ first rises through zero at 3.16 eV, but with an ε₂ of 9.6 that is too damped to count as a plasmon. The lowest zero that is sharp, or has little loss, is the plasmon at 12.12 eV.", "Up to 8 eV, the mean ε₂ of the transitions between bands has local peaks of 25 at 1.6 eV and 5.2 at 7.5 eV. It is already over 1 at 0.3 eV, the lowest energy that is looked at, so no onset is given. A clear window, in which it stays under 1 just above the plasmon, is looked for only where the plasmon lies under 5 eV.", "The absorption of a small sphere of it in water has no strong, clear peak between 0.5 and 5 eV, but rises to 80 μm² per μm³ by 5 eV. The sphere's plasmon needs ε₁ near −3.5 and a small ε₂."]}, "run_times": {"this_property": ["r²SCAN single point with independent-particle optics (4 atoms, 9×9×9 k-mesh, 71 bands, k·p interpolation between the k-points): 30 s on 4 vCPUs (AMD EPYC)."]}}